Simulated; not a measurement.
{"formula": "CsErSiS4", "space_group": "P2_12_12_1", "property": "lattice thermal conductivity", "of": {"temperature_K": 300}, "method": {"name": "the phonons' Boltzmann equation with three-phonon, four-phonon and isotope scattering, and wave-like tunnelling between branches, on forces from r²SCAN+rVV10", "program": "Our DFT code, phono3py 4.13 and FourPhonon 1.3, with our own scripts for the force constants", "known_error": "In our test of r²SCAN near 300 K on 44 crystals that are bonded in three dimensions, it lay typically 13% above single crystals' measured values and 50% above polycrystals', and one in ten was off by a factor of 2."}, "notes": ["The conductivity is a mean over directions, for the perfect lattice as it is at 0 K, whether or not that survives to this temperature.", "The force constants were fitted to the forces in 70 randomly displaced supercells, with Born charges found by perturbation theory in our DFT code with r²SCAN.", "The strongest bonds set the cubic forces' share, which says little of a loosely held atom.", "The carriers' medians are weighted by the heat that each mode carries, and that of the free path needn't be the product of the other two. These medians follow whichever modes still carry the heat, so more scattering can raise them.", "The carriers' speed along a direction is only its part that way, and the figures that name no direction are of the mean.", "Branches are counted from the lowest at each wavevector.", "The phonons' mesh has 189 wavevectors, and a listed mode's share of the heat is that of all its equivalent wavevectors together. The modes nearest Γ also stand for the longer waves that the mesh misses, so their shares, and those of the lowest frequencies, depend on the mesh.", "Tunnelling between branches is in the conductivity, and is left out of the shares of the heat and of the medians.", "The 4f levels of Er, which scatter phonons and hold heat in a real crystal, are left out.", "Wavevectors q are in the reciprocal axes of the conventional cell.", "Our tests of these vibrations against measurement had no crystal with a partly filled 4f shell in the core.", "The remaining notes are on the crystal's structure and ground state.", "Er is calculated as trivalent, with its 4f electrons held in the core, so their moment and levels are left out. Its PAW file is pslibrary's, regenerated with an added f projector that was set by agreement with VASP.", "The gap in r²SCAN+rVV10 is usually too narrow, but the 4f levels that are left out, above all Pr's and Tb's, can really lie inside a wide gap, and make the real one narrower still."], "caution": "Some of these results are doubtful; see the notes after them.", "values": {"conductivity_W_per_m_K": 1.0, "conductivity_by_axis_W_per_m_K": {"a": 1.0, "b": 1.5, "c": 0.51}, "isotopically_pure_conductivity_W_per_m_K": 1.0, "conductivity_in_100_nm_grains_W_per_m_K": 0.85, "conductivity_by_axis_within_one_100_nm_grain_W_per_m_K": {"a": 0.85, "b": 1.3, "c": 0.39}, "frequency_below_which_heat_is_carried_in_100_nm_grains_cm-1": {"50%": 45, "90%": 151}, "percent_of_heat_by_the_lowest_three_branches_in_100_nm_grains": 28, "lattice_thermal_diffusivity_mm2_per_s": 0.72, "isochoric_heat_capacity_MJ_per_m3_K": 1.41, "heat_carriers": {"median_free_path_nm": 12, "median_speed_km_per_s": 1.6, "median_lifetime_ps": 8.5, "percent_of_heat_capacity_that_carries_half_the_heat": 1.6}, "heat_carriers_along_the_best_direction": {"median_speed_km_per_s": 1.2, "median_lifetime_ps": 7.9, "percent_of_heat_capacity_that_carries_half_the_heat": 1.5}, "heat_carriers_along_the_worst_direction": {"median_speed_km_per_s": 1.3, "median_lifetime_ps": 13, "percent_of_heat_capacity_that_carries_half_the_heat": 0.2}, "frequency_below_which_heat_is_carried_cm-1": {"50%": 41, "90%": 125}, "percent_of_heat_by_frequency_cm-1": {"0 to 25": 29, "25 to 50": 36, "50 to 75": 21, "75 to 100": 3, "100 to 125": 1, "125 to 150": 2, "150 to 175": 1, "175 to 200": 2, "200 to 225": 1, "over 225": 5}, "percent_of_heat_by_branch": {"1": 13, "2": 14, "3": 7, "4": 6, "5": 11, "6": 8, "7 to 84": 41}, "modes_that_carry_the_most_heat": [{"branch": 1, "at": "q = (0, 1/7, 0)", "equivalent_wavevectors": 2, "frequency_cm-1": 13, "speed_km_per_s": 1.9, "lifetime_ps": 45, "percent_of_heat": 2.4}, {"branch": 2, "at": "q = (1/9, 0, 0)", "equivalent_wavevectors": 2, "frequency_cm-1": 12, "speed_km_per_s": 1.9, "lifetime_ps": 61, "percent_of_heat": 2.2}, {"branch": 1, "at": "q = (1/9, 0, 1/3)", "equivalent_wavevectors": 4, "frequency_cm-1": 16, "speed_km_per_s": 1.8, "lifetime_ps": 32, "percent_of_heat": 2.1}, {"branch": 2, "at": "q = (1/9, 0, 1/3)", "equivalent_wavevectors": 4, "frequency_cm-1": 19, "speed_km_per_s": 1.9, "lifetime_ps": 26, "percent_of_heat": 2.0}, {"branch": 2, "at": "q = (1/9, 1/7, 1/3)", "equivalent_wavevectors": 8, "frequency_cm-1": 24, "speed_km_per_s": 1.9, "lifetime_ps": 14, "percent_of_heat": 2.0}, {"branch": 5, "at": "q = (0, 0, 1/3)", "equivalent_wavevectors": 2, "frequency_cm-1": 23, "speed_km_per_s": 2.5, "lifetime_ps": 24, "percent_of_heat": 1.9}, {"branch": 5, "at": "q = (1/9, 1/7, 1/3)", "equivalent_wavevectors": 8, "frequency_cm-1": 36, "speed_km_per_s": 2.3, "lifetime_ps": 8.9, "percent_of_heat": 1.9}, {"branch": 1, "at": "q = (1/9, 1/7, 0)", "equivalent_wavevectors": 4, "frequency_cm-1": 16, "speed_km_per_s": 1.9, "lifetime_ps": 23, "percent_of_heat": 1.8}], "heat_capacity_weighted_anharmonic_linewidth_percent_of_frequency": 2.2, "cubic_forces_at_classical_thermal_displacements_percent_of_harmonic": 17, "four_phonon_percent_of_heat_carrying_phonons_scattering": 11, "tunnelling_percent_of_conductivity": 11}, "structure": {"cell": {"a": 6.267, "b": 6.633, "c": 17.537}, "sites": [["Cs", "4a", 0.001, 0.0102, 0.0309], ["Er", "4a", 0.2078, 0.5186, 0.7281], ["Si", "4a", 0.2098, 0.0205, 0.3324], ["S", "4a", 0.0571, 0.5155, 0.0955], ["S", "4a", 0.0641, 0.7465, 0.8528], ["S", "4a", 0.1021, 0.2459, 0.8437], ["S", "4a", 0.1055, 0.0769, 0.2196]], "relaxed_in": "r²SCAN+rVV10", "starting_structure": "a measured one from the Crystallography Open Database"}, "ground_state": {"method": "r²SCAN+rVV10", "program": "our DFT code", "energy_above_hull_meV_per_atom": 0, "magnetic_order_without_4f_moments": "none"}, "notes_on_the_results": {"notes": ["The conductivity would be 13% higher without four-phonon scattering, and 2% lower in the relaxation-time approximation.", "Our own correction for the longest sound waves, which phono3py's mesh samples poorly, gives 11% of the conductivity.", "The grains' walls are taken to scatter every phonon. The conductivity in grains includes 0.11 W/(m K) of tunnelling, which was calculated again with the walls' scattering added to the modes' widths. The values by axis within one grain include tunnelling.", "Tunnelling isn't calculated again for the mean values without four-phonon scattering and with one isotope of each element, but is held at 0.11 W/(m K).", "By the fitted force constants, the lowest optical mode at Γ is 19 cm⁻¹, moving the atoms mostly along a, with 52% of its kinetic energy on Er and 37% on S; and the lowest mode of the waves that double the cell, at q = (0, 0, 1/2), is 12 cm⁻¹, moving the atoms mostly along a, with 40% of its kinetic energy on Er, 30% on S and 23% on Cs. Under 40 cm⁻¹ the fit can be off by tens of cm⁻¹, and can hide a weak instability. A mode can be low because its atoms are heavy, so these shares needn't show which atom is held most loosely.", "A separate calculation of its harmonic spectrum, by frozen waves, found no imaginary mode at its own wavevectors."]}, "run_times": {"this_property": ["Drawing of randomly displaced supercells: 2 s on 4 vCPUs (AMD EPYC).", "Our DFT code, r²SCAN+rVV10 single point, 74 runs: from 13 s (84 atoms, 4 k-points) to 74 s (140 atoms, 8 k-points) on 16 vCPUs (AMD EPYC), summing to 34 min.", "Our DFT code, r²SCAN DFPT permittivity and Born charges with their ground state (28 atoms, 18 k-points, 4×4×4 k-mesh for the field's response in a reduced basis): 6.0 min on 16 vCPUs (AMD EPYC).", "phono3py and FourPhonon, phonon Boltzmann transport with three-phonon scattering and randomly sampled four-phonon processes, after a fit of force constants to given forces (28 atoms, 189 three-phonon q-points): 8.8 min on 16 vCPUs (AMD EPYC).", "Together these used 13 vCPU-hours."]}}